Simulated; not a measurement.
{"material": "amorphous Sb₅₁Ge₁₇Se₂₆Te₆", "family": "infrared chalcogenide glasses", "design": {"base": "Sb", "second": "Se", "second_percent": 26, "third": "Te", "third_percent": 6, "fourth": "Ge", "fourth_percent": 17}, "nominal_atomic_percent": {"Ge": 17.0, "Sb": 51.0, "Se": 26.0, "Te": 6.0}, "method": "One cell of this glass, which learned potentials quenched from the melt and DFT then relaxed. One cell's values scatter about the glass's. The melts were cooled under a load, which was chosen to bring six trial glasses near their measured densities. So fast a quench leaves more disorder than a real glass has, and the composition may really crystallise or unmix. The cells were relaxed in r²SCAN+rVV10 at one k-point, without spin, first by VASP and then more tightly by our DFT code, which moved this cell's atoms by up to 0.13 Å. The density, the neighbours, the spectrum and HSE06's levels are our DFT code's, of the cells as it left them. The moduli, the formation energy and any dielectric constant are VASP's, of the cells as VASP had left them. A cell counts as relaxed if no force is over 0.15 eV/Å. A learned potential proposes how the ions follow a strain or a field, and directions in which it slides are pinned. That can leave one cell's modulus a fifth too high. The moduli are Voigt's averages, an upper bound. Neighbours are counted within 0.4 Å of the sum of their covalent radii but not across four-membered rings, and their means are over the atoms. The mean bond length averages each kind of bond's median. The formation energy is from the elements' crystals and molecules, whose runs had their own cutoff and k-meshes, with no correction. The electrons' responses are plain r²SCAN's. The spectrum is our DFT code's, of independent electrons on a 2×2×2 mesh, with the empty bands raised by HSE06's shift. Tauc's line is fitted where α is 100,000 to 400,000 per cm. The index is at 1550 nm, from that spectrum alone. The index leaves out the defects' absorption, below the Tauc gap or under 0.25 eV in r²SCAN. A nearly gapless cell's index can be a fifth from the others'. In plain r²SCAN this cell's gap is 0.35 eV at Γ, but it has none on the spectrum's mesh, so a gap at Γ overstates its band gap.", "check_against_measurements": {"summary": "Against measurements on chalcogenide films and glasses, this method's mean error, and its root-mean-square error in a change, were: density 3% low and 4% (32 cases, and 1 with no value); Young's modulus 14% low and 20% (32 cases); index 7% high and 11% (18 cases); dielectric constant κ 4% high and 24% (8 cases, and 2 with no value); Tauc gap 22% low and 29% (27 cases). Over amorphous materials of all sorts, they were 1% high and 2% for 50 bond lengths, and 1% high and 13% for 53 coordination numbers. Between like materials the Tauc gap did no better than predicting no change. There were too few cases to judge dielectric constant κ. No formation energy or thermal conductivity was compared. The check didn't have our DFT code's relaxation, spectra and levels, so the errors with those are untested.", "properties": {"density": {"bar": "met", "least_change_taken_as_resolved": "10%"}, "Young's modulus": {"bar": "missed, with an error in a change of 20%, against a bar of 13% and 44% for predicting no change", "least_change_taken_as_resolved": "22%"}, "refractive index": {"bar": "missed, with an error in a change of 11%, against a bar of 3.5% and 22% for predicting no change", "least_change_taken_as_resolved": "13%"}, "mean bond length": {"bar": "missed, with an error in a change of 2.7% among films, against a bar of 2% and 22% for predicting no change", "least_change_taken_as_resolved": "4%"}, "mean coordination number": {"bar": "missed, with an error in a change of 13% (15% among films), against a bar of 10% and 69% for predicting no change", "least_change_taken_as_resolved": "17%"}}, "failed": {"Tauc gap, between like materials": "an error in a change of 29%, against a bar of 9% and 24% for predicting no change"}}, "atoms_in_the_cell": {"Ge": 17, "Sb": 52, "Se": 26, "Te": 6}, "density_g_per_cm3": 5.732, "youngs_modulus_gpa": null, "mean_coordination": 3.109, "mean_bond_length_angstrom": 2.761, "formation_energy_ev_per_atom": 0.005, "refractive_index": 5.163, "bulk_modulus_gpa": null, "shear_modulus_gpa": null, "hse06_gap_between_levels_at_gamma_ev": 0.503, "failures": ["It gave no response to a field. As VASP had left it, its gap in r²SCAN is under 0.25 eV, which is too narrow for a finite field."], "structure_from_the_learned_potential": {"cubic_cell_side_angstrom": 14.374, "positions_angstrom": {"Ge": [[5.795, 4.897, 0.14], [10.279, 14.047, 5.25], [4.004, 10.001, 2.48], [8.539, 1.412, 2.021], [13.128, 4.998, 2.743], [4.786, 12.464, 2.175], [2.907, 7.372, 11.564], [9.85, 0.115, 9.476], [12.707, 1.868, 8.007], [13.311, 12.473, 2.618], [10.799, 4.445, 3.391], [4.792, 2.416, 3.111], [3.605, 2.34, 6.222], [7.191, 13.433, 13.438], [9.965, 9.852, 0.755], [8.689, 6.325, 10.38], [1.263, 0.493, 4.505]], "Sb": [[14.022, 6.652, 4.697], [6.105, 6.789, 10.843], [5.273, 4.059, 10.899], [9.744, 12.714, 7.48], [1.729, 0.044, 9.419], [1.973, 4.942, 5.169], [12.586, 6.471, 0.495], [12.711, 7.712, 9.603], [7.702, 7.547, 2.229], [2.645, 2.551, 1.361], [9.678, 10.009, 8.973], [8.241, 9.617, 12.985], [3.982, 5.848, 3.38], [9.894, 6.305, 13.793], [8.623, 11.55, 2.332], [13.898, 13.995, 13.734], [6.258, 7.499, 14.123], [2.177, 6.595, 1.303], [1.156, 10.036, 9.922], [13.11, 1.891, 12.052], [3.678, 8.717, 0.128], [14.332, 5.425, 12.689], [1.602, 9.572, 3.623], [0.648, 3.097, 3.308], [6.738, 2.904, 8.606], [2.233, 0.565, 13.581], [7.075, 4.74, 2.557], [10.228, 8.237, 11.401], [8.047, 5.786, 5.658], [12.467, 4.998, 10.491], [9.815, 3.352, 5.615], [3.153, 9.002, 6.011], [11.023, 8.048, 7.267], [9.762, 4.274, 11.736], [12.024, 8.749, 2.223], [7.038, 13.713, 7.425], [5.52, 8.386, 4.018], [12.764, 0.629, 1.833], [0.776, 7.991, 7.805], [13.771, 10.614, 0.734], [3.983, 11.767, 6.365], [3.198, 4.626, 13.831], [14.238, 4.06, 8.286], [8.138, 1.234, 4.621], [5.681, 11.505, 8.731], [10.927, 13.373, 11.653], [3.759, 11.673, 12.763], [7.818, 10.085, 4.915], [4.765, 7.351, 8.32], [9.436, 3.806, 1.229], [13.183, 11.962, 7.347], [10.115, 14.002, 0.835]], "Se": [[6.38, 12.221, 4.994], [7.004, 3.59, 12.837], [0.829, 12.229, 4.111], [3.721, 9.455, 10.362], [1.346, 1.446, 6.826], [10.356, 6.721, 3.921], [4.601, 1.398, 8.301], [13.23, 3.392, 14.151], [9.385, 5.898, 8.11], [3.827, 0.448, 4.43], [10.134, 1.131, 13.049], [1.456, 11.992, 7.901], [13.427, 14.37, 9.364], [11.589, 11.116, 13.8], [1.55, 12.66, 11.607], [7.543, 0.518, 9.955], [6.396, 11.428, 0.45], [2.733, 12.636, 0.69], [7.078, 9.499, 7.805], [13.337, 9.564, 6.324], [5.189, 13.659, 11.979], [12.715, 5.038, 6.351], [2.58, 6.137, 9.286], [8.619, 12.021, 11.701], [10.526, 2.315, 8.893], [0.608, 8.172, 12.003]], "Te": [[11.142, 11.75, 4.064], [6.117, 1.094, 1.13], [1.442, 2.546, 11.195], [5.468, 4.989, 6.751], [12.457, 1.12, 5.45], [12.407, 10.989, 9.905]]}}, "structure_relaxed_by_dft": {"cubic_cell_side_angstrom": 14.437, "positions_angstrom": {"Ge": [[5.785, 4.816, 0.169], [10.363, 14.159, 5.388], [3.981, 10.078, 2.42], [8.647, 1.304, 2.122], [13.282, 5.162, 2.841], [4.85, 12.565, 2.205], [2.738, 7.43, 11.468], [9.941, 0.079, 9.538], [12.83, 1.878, 8.078], [13.373, 12.471, 2.624], [10.994, 4.379, 3.424], [4.969, 2.213, 3.254], [3.792, 2.261, 6.154], [7.179, 13.487, 13.421], [9.943, 9.969, 0.709], [8.675, 6.324, 10.481], [1.23, 0.526, 4.611]], "Sb": [[14.286, 6.688, 5.202], [6.065, 6.81, 10.851], [5.293, 4.066, 10.771], [9.85, 12.698, 7.571], [1.78, 0.04, 9.287], [2.119, 4.909, 5.259], [12.441, 6.362, 0.414], [12.764, 7.71, 9.592], [7.548, 7.549, 2.208], [2.817, 2.673, 1.589], [9.619, 9.922, 9.146], [8.272, 9.656, 12.973], [3.86, 5.907, 3.245], [9.703, 6.07, 13.934], [8.523, 11.71, 2.235], [14.158, 14.154, 13.801], [6.203, 7.465, 14.123], [2.034, 6.652, 1.18], [1.164, 10.307, 9.97], [13.392, 1.969, 12.112], [3.634, 8.738, 0.086], [14.331, 5.658, 12.697], [1.565, 9.664, 3.573], [0.709, 3.139, 3.429], [6.804, 3.047, 8.506], [2.421, 0.676, 13.952], [7.035, 4.753, 2.812], [10.244, 8.208, 11.493], [8.177, 5.804, 5.338], [12.444, 4.995, 10.559], [9.852, 3.429, 5.656], [3.097, 9.119, 5.997], [10.876, 7.949, 7.413], [9.51, 4.129, 11.806], [11.971, 8.708, 2.059], [7.113, 13.763, 7.554], [5.413, 8.429, 3.997], [13.022, 0.599, 1.87], [0.666, 8.228, 7.726], [13.8, 10.601, 0.736], [4.058, 11.827, 6.461], [3.117, 4.623, 13.93], [14.373, 4.038, 8.53], [8.185, 1.24, 4.727], [5.744, 11.494, 8.806], [11.048, 13.448, 11.739], [3.699, 11.743, 12.774], [7.778, 10.167, 4.617], [4.828, 7.43, 8.299], [9.359, 3.803, 1.437], [13.098, 12.009, 7.419], [10.396, 14.078, 0.928]], "Se": [[6.392, 12.316, 5.022], [6.926, 3.463, 12.729], [0.835, 12.185, 4.096], [3.733, 9.511, 10.436], [1.478, 1.567, 6.891], [10.443, 6.663, 3.947], [4.765, 1.368, 8.267], [13.727, 3.493, 14.195], [9.282, 5.86, 8.256], [3.788, 0.265, 4.413], [10.299, 1.138, 13.237], [1.397, 12.136, 7.749], [13.555, 0.019, 9.443], [11.641, 11.196, 13.846], [1.508, 12.662, 11.614], [7.645, 0.568, 10.017], [6.369, 11.449, 0.37], [2.746, 12.771, 0.732], [7.173, 9.468, 7.998], [13.104, 9.674, 6.315], [5.185, 13.657, 11.938], [12.828, 4.959, 6.458], [2.456, 6.332, 9.092], [8.75, 12.036, 11.742], [10.64, 2.268, 8.932], [0.552, 8.52, 12.02]], "Te": [[11.095, 11.945, 4.007], [6.22, 0.992, 1.148], [1.53, 2.56, 10.986], [5.487, 5.033, 6.749], [12.572, 1.168, 5.493], [12.515, 10.999, 10.006]]}}, "structure_as_vasp_had_left_it": {"cubic_cell_side_angstrom": 14.443, "positions_angstrom": {"Ge": [[5.801, 4.819, 0.156], [10.366, 14.172, 5.392], [4.01, 10.047, 2.414], [8.678, 1.321, 2.134], [13.249, 5.104, 2.876], [4.839, 12.562, 2.221], [2.697, 7.42, 11.458], [9.932, 0.064, 9.557], [12.828, 1.875, 8.095], [13.398, 12.494, 2.61], [10.929, 4.382, 3.414], [4.998, 2.232, 3.233], [3.8, 2.308, 6.185], [7.205, 13.449, 13.482], [9.941, 9.922, 0.72], [8.688, 6.302, 10.441], [1.25, 0.516, 4.681]], "Sb": [[14.269, 6.686, 5.154], [6.074, 6.781, 10.857], [5.312, 4.016, 10.815], [9.869, 12.69, 7.575], [1.81, 0.103, 9.323], [2.119, 4.918, 5.252], [12.459, 6.38, 0.466], [12.727, 7.761, 9.585], [7.593, 7.572, 2.207], [2.814, 2.586, 1.576], [9.527, 9.96, 9.128], [8.279, 9.674, 12.96], [3.901, 5.916, 3.269], [9.754, 6.144, 13.882], [8.552, 11.711, 2.218], [14.143, 14.152, 13.812], [6.253, 7.459, 14.111], [2.071, 6.615, 1.186], [1.157, 10.338, 9.967], [13.378, 1.983, 12.135], [3.661, 8.708, 0.066], [14.338, 5.689, 12.744], [1.558, 9.635, 3.528], [0.72, 3.096, 3.443], [6.846, 2.979, 8.563], [2.416, 0.625, 13.89], [7.022, 4.75, 2.773], [10.227, 8.218, 11.454], [8.128, 5.772, 5.375], [12.438, 5.032, 10.592], [9.839, 3.412, 5.667], [3.048, 9.089, 5.972], [10.855, 8.022, 7.383], [9.596, 4.143, 11.8], [12.009, 8.731, 2.104], [7.102, 13.742, 7.49], [5.483, 8.439, 4.023], [13.067, 0.634, 1.89], [0.645, 8.294, 7.695], [13.806, 10.623, 0.71], [3.939, 11.836, 6.409], [3.137, 4.562, 13.952], [14.355, 4.06, 8.525], [8.169, 1.233, 4.734], [5.65, 11.53, 8.76], [11.055, 13.442, 11.768], [3.739, 11.723, 12.786], [7.818, 10.219, 4.638], [4.784, 7.43, 8.323], [9.357, 3.806, 1.373], [13.078, 12.063, 7.437], [10.435, 14.086, 0.96]], "Se": [[6.4, 12.354, 5.004], [6.96, 3.457, 12.777], [0.867, 12.17, 4.06], [3.718, 9.5, 10.43], [1.478, 1.625, 6.941], [10.422, 6.673, 3.956], [4.785, 1.331, 8.267], [13.733, 3.503, 14.222], [9.333, 5.864, 8.214], [3.819, 0.309, 4.463], [10.303, 1.131, 13.259], [1.433, 12.196, 7.775], [13.578, 0.035, 9.481], [11.632, 11.125, 13.811], [1.571, 12.712, 11.632], [7.631, 0.551, 10.03], [6.357, 11.415, 0.407], [2.752, 12.743, 0.716], [7.1, 9.501, 7.96], [13.095, 9.734, 6.306], [5.233, 13.657, 11.986], [12.819, 4.972, 6.457], [2.412, 6.336, 9.076], [8.748, 12.045, 11.72], [10.634, 2.257, 8.941], [0.518, 8.532, 12.008]], "Te": [[11.114, 11.963, 3.99], [6.246, 0.952, 1.155], [1.522, 2.609, 11.022], [5.5, 5.011, 6.794], [12.593, 1.167, 5.504], [12.505, 11.013, 10.011]]}}, "notes_on_the_results": {"why_null": "Values of youngs_modulus_gpa, bulk_modulus_gpa and shear_modulus_gpa that aren't known to be sound are left out."}, "run_times": ["melt and quench on a learned NEP in LAMMPS, and an anneal on PET-MAD-S 1.6, 6 runs (99 to 101 atoms): 1,233 to 1,416 s each on 4 vCPUs (AMD EPYC).", "r²SCAN+rVV10 relaxation in our DFT code, 6 runs (99 to 101 atoms): 93 to 141 s each on 8 vCPUs (AMD EPYC).", "r²SCAN optical spectrum and HSE06 levels in our DFT code, 6 runs (99 to 101 atoms): 107 to 319 s each on 16 vCPUs (AMD EPYC, Intel Xeon)."]}